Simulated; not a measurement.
{"formula": "InCl2F", "space_group": "Immm", "property": "relaxed structure and formation energy", "method": {"name": "r²SCAN+rVV10", "program": "dft", "known_error": "On layered crystals in our tests, it missed measured formation enthalpies by 0.08 eV per atom and volumes by 1.9% on average. Its competing phases and elements may have used any of our builds. Put on one zero, their energies agreed within 0.13 meV per atom in nine of ten, but about one magnetic run in fifty ended in another state."}, "notes": ["A learned potential took the relaxation's first steps, and DFT finished it. No distortion of lower symmetry was looked for, except any that an order of spins or orbitals brings, so the crystal may be unstable against one.", "The hull is built from a list of measured and predicted phases of these elements, in the same method. Most of those were relaxed by a learned potential and then loosely by DFT, which in a few left the potential's cell as it was.", "The formation energy is relative to fcc In, Cl₂ molecules and F₂ molecules.", "Our list of phases has no other structure of this formula, so none was compared.", "The gap of a halide in r²SCAN+rVV10 is typically 25 to 35% too narrow, by our tests."], "values": {"formation_energy_eV_per_atom": -1.917, "energy_above_hull_meV_per_atom": 4, "cohesive_energy_eV_per_atom": 3.46, "band_gap_eV": 3.98, "gap_is_direct": false, "least_direct_gap_eV": 4.15, "density_g_per_cm3": 3.84, "volume_Å3_per_atom": 22.13, "magnetic_order": "none", "dimensions_of_bonding": 2, "is_polar": false, "nearest_neighbours_Å": {"In–F": 2.09, "In–Cl": 2.51}, "neighbours": {"In": "2 F at 2.09 Å (180° apart) and 4 Cl at 2.51 Å [InF₂Cl₄ octahedron, angles 87 to 93°]", "Cl": "2 In at 2.51 Å (93° apart)", "F": "2 In at 2.09 Å (180° apart)"}, "shortest_distances_of_other_pairs_Å": {"In–In": 3.65}, "lowest_mixture_of_other_formulas": [{"formula": "InCl3", "space_group": "C2/m", "share_of_atoms": 0.667, "formation_energy_eV_per_atom": -1.461, "structure_is_by_analogy": true}, {"formula": "InF3", "space_group": "Pnma", "share_of_atoms": 0.333, "formation_energy_eV_per_atom": -2.841, "structure_is_by_analogy": true}], "energy_above_that_mixture_meV_per_atom": 4}, "structure": {"cell": {"a": 3.649, "b": 4.182, "c": 11.602}, "sites": [["In", "2a", 0, 0, 0], ["Cl", "4j", 0.5, 0, 0.1489], ["F", "2d", 0.5, 0, 0.5]], "relaxed_in": "r²SCAN+rVV10", "before_relaxation": {"source": "a calculated one from the Alexandria database", "space_group": "Immm", "cell": {"a": 3.69, "b": 4.264, "c": 13.118}, "sites": [["In", "2a", 0, 0, 0], ["Cl", "4j", 0.5, 0, 0.1333], ["F", "2d", 0.5, 0, 0.5]]}}, "notes_on_the_results": {"notes": ["Through its 4 Cl and 2 F, In shares edges with 2 In, and corners with 2 In (In–F–In 180°).", "The strongest bonds, judged by their lengths, form layers, and the shortest contact between those is Cl–Cl at 3.63 Å.", "The InF₃ in the mixture lies 9 meV per atom below a measured form, which is in space group R-3c (COD 1535574).", "No moments survive from a start with parallel spins.", "The band gap is indirect, from the zone-boundary point k = (0, 0, 1) to Γ. The least direct gap lies at Γ. Here k is in the reciprocal axes of the conventional cell."]}, "run_times": {"relaxation_and_ground_state": ["The learned potential PET-MAD, first guess at the structure, which DFT may not use (4 atoms): 9 s on 4 vCPUs (Intel Xeon).", "r²SCAN+rVV10 single point (4 atoms, 120 k-points, spin-polarised): 3 s on 4 vCPUs (AMD EPYC).", "r²SCAN+rVV10 relaxation, 2 runs (4 atoms): 5 s (400 k-points, 2 steps) and 6 s (120 k-points, 7 steps) on 4 vCPUs (AMD EPYC).", "r²SCAN+rVV10 single point with band energies, 2 runs (4 atoms, 120 k-points): 3 s (bands at 27 k-points) and 4 s (bands at 110 k-points) on 4 vCPUs (AMD EPYC).", "Together these used 2.0 vCPU-minutes."]}}